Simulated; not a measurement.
{"formula": "MnCoAl2", "space_group": "I4/mmm", "property": "magnetic ground state among collinear orders", "method": {"name": "r²SCAN", "program": "dft", "known_error": "On metals of V to Ni other than oxides and halides in our tests, it told rightly whether a magnet has a net moment or is an antiferromagnet in 82 of 96, made strong magnets' net moments 14% too large on average, and gave moments to 13 of 22 that have no magnetic order. Its competing phases and elements may have used any of our builds. Put on one zero, their energies agreed within 0.13 meV per atom in nine of ten, but about one magnetic run in fifty ended in another state."}, "notes": ["The moments are spins alone, and a site's is that within a sphere whose radius is about 0.4 of its atom's shortest bond.", "r²SCAN puts the magnetic metals Cr, Fe and Co too low in energy beside many of their compounds, so one that has been made can seem unstable, most of all where that element is among its competing phases.", "Plain r²SCAN's moments in the antiferromagnetic metals that we tested were about right where the measured ones are large, but 1 to 2 μB too high where those are about 2 μB or less. Plain r²SCAN also gives moments, small or large, to many metals that have no magnetic order."], "caution": "Some of these results are doubtful; see the notes after them.", "structure": {"cell": {"a": 3.939, "c": 6.465}, "sites": [["Mn", "2a", 0, 0, 0], ["Co", "2b", 0, 0, 0.5], ["Al", "4d", 0, 0.5, 0.25]], "relaxed_in": "r²SCAN", "starting_structure": "a calculated one from the Alexandria database"}, "values": {"magnetic_order": "antiferromagnetic", "kind_of_order_is_decided_in_this_method": false, "net_moment_μB_per_formula_unit": 0.0, "site_moments_μB": {"Mn": [3.12, -3.12]}, "list_of_orders": [{"order": "parallel spins (1.0 μB on Co)", "energy_meV_per_magnetic_atom": 0}, {"order": "spins opposed in 1/4 of the Co–Mn pairs at 2.95 Å and half of the Mn–Mn pairs at 4.17 Å (0.7 μB on Co)", "energy_meV_per_magnetic_atom": 77}, {"order": "spins opposed in 2/3 of the Co–Mn pairs at 2.95 Å and 2/3 of the Mn–Mn pairs at 4.17 Å (0.3 μB on Co)", "energy_meV_per_magnetic_atom": 79}, {"order": "Co opposed to Mn (spins opposed in all of the Co–Mn pairs at 2.95 Å and none of the Mn–Mn pairs at 4.17 Å) (1.1 μB on Co)", "energy_meV_per_magnetic_atom": 253}]}, "ground_state": {"method": "r²SCAN", "program": "dft", "energy_above_hull_meV_per_atom": 80}, "notes_on_the_results": {"notes": ["By their coarse meshes of k-points, the list's energies can be several meV off.", "The crystal's relaxation began in space group Fm-3m with 4 atoms in the primitive cell, and didn't keep that symmetry.", "Another structure of this formula, one from the Materials Project in space group P4/mmm, lies 59 meV per atom below the crystal.", "The magnetic order is undecided, since the lowest states are too close to rank with confidence. One of them has a net moment of 2.3 μB per formula unit, and the values are for another. Spins are parallel out to 3.94 Å, and opposed in all of the Mn–Mn pairs at 4.27 Å and in none at 5.57 Å. The spins form alternating (001) layers, 3.2 Å apart. In the usual cubic axes of the undistorted crystal, they are (100) layers.", "This is the lowest state found from eight collinear starts. The list's distances and energies, per Mn, are from rougher runs with fewer k-points, on the structure relaxed from parallel spins. The order that ends lowest has 2/3 of Mn–Mn at 4.17 Å opposed. With the two compared states relaxed and with the full k-points, this state lies 46 meV per Mn below parallel spins. The list leaves out further states, from +100 up.", "This order ends lower than any in the list, after a relaxation that strains the crystal by up to 9.2%."]}}